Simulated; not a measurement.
{"property": "binding energies and charge levels of a defect pair", "host": "β-Si₃N₄", "formula": "Si3N4", "space_group": "P6_3/m", "defect": "C on a site of N next to C on a site of Si", "symbol": "C_N–C_Si", "method": "The defects' values and the gaps are calculated by DFT, and not measured. The main ones are the hybrid HSE06's, with PBE0's and r²SCAN's beside them where those were obtained. The program is the DFT code, a plane-wave PAW code, at 420 eV, with one mean-value k-point in each supercell. In every functional the cell is held at r²SCAN's lattice, and the host's sites and the distances between them are r²SCAN's. At each charge r²SCAN relaxed many starts in the small cell (sites, bonds made or broken, spins and random moves), and the best of those in the main cell. HSE06 then relaxed the best few at the charges that might be stable, with further starts where a carrier might settle on one atom. PBE0, whose gap is wider, relaxed HSE06's lowest states again. Charged cells have Kumagai and Oba's correction (Phys. Rev. B 89, 195205), by our own code, with the static permittivity. Band edges are the perfect crystal's in the same functional, a hybrid's from a coarse mesh plus r²SCAN's change to a fine one, and they aren't shifted to the measured gap. As a check of the size, r²SCAN's lowest structures were relaxed again in the large cell. There is no spin–orbit coupling, dispersion term or vibrational energy. Each run's spin is collinear and fixed. Open shells with no net spin were tried only on dangling bonds in a covalent crystal, or where some moments had turned over by themselves. Holes on separate anions were mostly tried only with parallel spins, so their net spin is undecided.", "known_error": "Against 60 measured levels of pairs, most of them in Si and none a deep one in an oxide, this method's HSE06 missed by 0.09 eV on average and by at most 0.42, so close levels or spins may be in the wrong order, and 14 of the 60 came out metastable or at or beyond a band's edge. Against 18 measured binding energies HSE06 missed by 0.21 eV on average and by at most 0.74, nearly always binding too strongly. Other functionals' values weren't checked against measurements. Levels in wide-gap oxides and nitrides are probably less sure, since they move with the share of exact exchange. The large cell moved about 95% of r²SCAN's levels and bindings by 0.09 eV or less, though it tends to move a layered host's further. Searching 61 defects again, with three times the random moves, found a lower state in HSE06 for 5 of them, by 0.2 to 0.5 eV, and at 7 of 183 stable charges.", "definitions": "The two parts are nearest neighbours of their kinds of site, and an interstitial lies beside its partner or on an atom beside it. A binding energy is the separate parts' energy less the pair's, so it's positive where they attract. At a fixed charge the parts share it in the cheapest way that their counted states allow, which may leave a hole (h⁺) or an electron (e⁻) to the crystal. At a given Fermi level each has its own stable charge, and electrons come and go at that level. A neutral defect is the lowest of its neutral state and its charged ones with their carriers given to the crystal, at the band's edge or self-trapped. Each charge has the lowest sites, shape and spin that were found for it, so a level may join states on unlike sites. Levels are thermodynamic. Stable charges, structures and unlabelled values are HSE06's. A level at or just beyond an edge is of a localised state, and may lie inside the real gap, above all where HSE06's is too narrow. Another functional's values are for the same charges, from its own valence band, and may lie outside its own gap. They're left out where no such state was obtained in it, or its lowest isn't counted. A state isn't counted if a carrier has over 30% of its weight spread on the far half of the atoms, so shallow, hydrogen-like levels are missing, and such a donor or acceptor shows as charged across the gap. Nor is one in which the host breaks down at an extreme charge, by joining its anions with more holes than the parts bring or by further atoms leaving their sites, though most that have a milder charge's shape do count, as do most pairs with v_O at +2. Such states weren't searched in full. A state's energy is its cell's less the perfect cell's, with its electrons exchanged at the valence band's top and no reservoir for its atoms. Its nearest atoms are in Å from its middle. An atom's moment is the spin in its share of the cell, which can be a neighbour's dangling bond's. A small v is a vacancy.", "notes_with_values_in_HSE06_unless_they_name_another_method": ["Some of these results are doubtful; see the notes after them."], "band_gap_eV": {"HSE06": 5.78, "PBE0": 6.54, "r2SCAN": 4.99}, "binding_energies": {"at_fixed_charge": [{"reaction": "C_N(+1) + C_Si(+1) + h⁺ → C_N–C_Si(+3)", "binding_eV": {"HSE06": 0.69}}, {"reaction": "C_N(+1) + C_Si(+1) → C_N–C_Si(+2)", "binding_eV": {"HSE06": 0.66, "PBE0": 0.67, "r2SCAN": 0.66, "r2SCAN_in_the_large_cell": 0.65}}, {"reaction": "C_N(+1) + C_Si(0) → C_N–C_Si(+1)", "binding_eV": {"HSE06": 0.88, "PBE0": 0.88, "r2SCAN": 0.95, "r2SCAN_in_the_large_cell": 0.92}}, {"reaction": "C_N(0) + C_Si(0) → C_N–C_Si(0)", "binding_eV": {"HSE06": 1.13, "PBE0": 1.13, "r2SCAN": 1.14, "r2SCAN_in_the_large_cell": 1.14}}, {"reaction": "C_N(-1) + C_Si(0) → C_N–C_Si(-1)", "binding_eV": {"HSE06": 0.95, "PBE0": 0.95, "r2SCAN": 1.06, "r2SCAN_in_the_large_cell": 1.05}}, {"reaction": "C_N(-1) + C_Si(-2) → C_N–C_Si(-3)", "binding_eV": {"HSE06": 0.03, "PBE0": 0.03, "r2SCAN": 0.12, "r2SCAN_in_the_large_cell": 0.03}}], "by_fermi_level_in_HSE06": [{"fermi_level": "the valence band's top", "reaction": "C_N(+1) + C_Si(+1) → C_N–C_Si(+3) + e⁻", "binding_eV": {"HSE06": 0.69}}, {"fermi_level": "mid-gap", "reaction": "C_N(-1) + C_Si(0) → C_N–C_Si(-1)", "binding_eV": {"HSE06": 0.95}}, {"fermi_level": "the conduction band's bottom", "reaction": "C_N(-1) + C_Si(-4) → C_N–C_Si(-3) + 2 e⁻", "binding_eV": {"HSE06": -0.72}}], "between_neutral_defects_in_HSE06": {"binding_eV": {"HSE06": 1.13}, "with_their_carriers_in_the_crystal": []}, "further_apart_in_r2SCAN": {"charge": -1, "about": "Some pairings beyond nearest neighbours, on the nearest pair's kinds of site, each relaxed once at its spin, with no search. A negative energy means that it's bound more strongly.", "pairings": [{"sites_apart_Å": 3.11, "energy_above_the_nearest_pair_eV": {"r2SCAN": 1.26}}, {"sites_apart_Å": 3.3, "energy_above_the_nearest_pair_eV": {"r2SCAN": 1.16}}, {"sites_apart_Å": 3.38, "energy_above_the_nearest_pair_eV": {"r2SCAN": 1.13}}, {"sites_apart_Å": 3.58, "energy_above_the_nearest_pair_eV": {"r2SCAN": 1.09}}]}}, "stable_charges_in_HSE06": [3, 2, 1, 0, -1, -3], "charge_transition_levels": [{"transition": "(+3/+2)", "above_valence_band_eV": {"HSE06": 0.02, "PBE0": 0.39, "r2SCAN": -0.69, "r2SCAN_in_the_large_cell": -0.56}, "below_conduction_band_in_HSE06_eV": 5.75}, {"transition": "(+2/+1)", "above_valence_band_eV": {"HSE06": 0.23, "PBE0": 0.62, "r2SCAN": -0.3, "r2SCAN_in_the_large_cell": -0.28}, "below_conduction_band_in_HSE06_eV": 5.55}, {"transition": "(+1/0)", "above_valence_band_eV": {"HSE06": 0.87, "PBE0": 1.25, "r2SCAN": 0.11, "r2SCAN_in_the_large_cell": 0.1}, "below_conduction_band_in_HSE06_eV": 4.9}, {"transition": "(0/-1)", "above_valence_band_eV": {"HSE06": 2.24, "PBE0": 2.62, "r2SCAN": 1.59, "r2SCAN_in_the_large_cell": 1.6}, "below_conduction_band_in_HSE06_eV": 3.54}, {"transition": "(-1/-3)", "above_valence_band_eV": {"HSE06": 4.71, "PBE0": 5.1, "r2SCAN": 4.06, "r2SCAN_in_the_large_cell": 4.11}, "below_conduction_band_in_HSE06_eV": 1.06}], "levels_of_metastable_charges_between": [{"transition": "(-1/-2)", "above_valence_band_eV": {"HSE06": 4.83, "r2SCAN": 4.17}, "below_conduction_band_in_HSE06_eV": 0.94}, {"transition": "(-2/-3)", "above_valence_band_eV": {"HSE06": 4.59, "r2SCAN": 3.96}, "below_conduction_band_in_HSE06_eV": 1.18}], "parts_alone": {"C_N": {"stable_charges_in_HSE06": [1, 0, -1], "charge_transition_levels": [{"transition": "(+1/0)", "above_valence_band_eV": {"HSE06": 1.13, "PBE0": 1.5, "r2SCAN": 0.3, "r2SCAN_in_the_large_cell": 0.31}, "below_conduction_band_in_HSE06_eV": 4.65}, {"transition": "(0/-1)", "above_valence_band_eV": {"HSE06": 2.06, "PBE0": 2.44, "r2SCAN": 1.51, "r2SCAN_in_the_large_cell": 1.52}, "below_conduction_band_in_HSE06_eV": 3.72}]}, "C_Si": {"stable_charges_in_HSE06": [1, 0, -2, -4], "charge_transition_levels": [{"transition": "(+1/0)", "above_valence_band_eV": {"HSE06": 0.44, "PBE0": 0.82, "r2SCAN": -0.01, "r2SCAN_in_the_large_cell": -0.01}, "below_conduction_band_in_HSE06_eV": 5.33}, {"transition": "(0/-2)", "above_valence_band_eV": {"HSE06": 4.26, "PBE0": 4.64, "r2SCAN": 3.59, "r2SCAN_in_the_large_cell": 3.6}, "below_conduction_band_in_HSE06_eV": 1.52}, {"transition": "(-2/-4)", "above_valence_band_eV": {"HSE06": 5.4, "PBE0": 5.79, "r2SCAN": 4.72, "r2SCAN_in_the_large_cell": 4.73}, "below_conduction_band_in_HSE06_eV": 0.38}], "levels_of_metastable_charges_between": [{"transition": "(0/-1)", "above_valence_band_eV": {"HSE06": 4.32, "PBE0": 4.7, "r2SCAN": 3.55, "r2SCAN_in_the_large_cell": 3.55}, "below_conduction_band_in_HSE06_eV": 1.46}, {"transition": "(-1/-2)", "above_valence_band_eV": {"HSE06": 4.2, "PBE0": 4.59, "r2SCAN": 3.63, "r2SCAN_in_the_large_cell": 3.65}, "below_conduction_band_in_HSE06_eV": 1.58}, {"transition": "(-2/-3)", "above_valence_band_eV": {"HSE06": 5.41, "PBE0": 5.8, "r2SCAN": 4.66, "r2SCAN_in_the_large_cell": 4.7}, "below_conduction_band_in_HSE06_eV": 0.36}, {"transition": "(-3/-4)", "above_valence_band_eV": {"HSE06": 5.39, "PBE0": 5.77, "r2SCAN": 4.77, "r2SCAN_in_the_large_cell": 4.75}, "below_conduction_band_in_HSE06_eV": 0.39}]}}, "states": [{"method": "HSE06", "charge": 4, "stable_for_fermi_levels_eV": null, "net_spin_μB": 1, "structure": "One C lies 0.85 Å from a 4-fold site of Si, with 1 N at 1.23 Å and 1 C at 1.40 Å. One C lies 0.65 Å from a 4-fold site of Si, with 2 N at 1.31 to 1.38 Å and 1 C at 1.40 Å. A 3-fold site of N is empty, 1.97 Å from the C and 2.19 Å from the C. Those two atoms are 1.40 Å apart. Of the host's other atoms, these have drawn together: Si–N from 3.11 to 1.91 Å. Its largest moments, in μB, are 0.55 on C and 0.21 on N.", "energy_eV": {"HSE06": 526.748}, "of_which_Kumagai_Oba_correction_eV": 2.984}, {"method": "HSE06", "charge": 3, "stable_for_fermi_levels_eV": [0.0, 0.02], "net_spin_μB": 0, "structure": "One C lies 0.57 Å from a 4-fold site of Si, with 2 N at 1.34 to 1.35 Å and 1 C at 1.46 Å. One C lies 0.90 Å from a 4-fold site of Si, with 1 N at 1.31 Å, 1 C at 1.46 Å and 1 Si at 2.15 Å. A 3-fold site of N is empty, 2.08 Å from the C and 1.38 Å from the C. Those two atoms are 1.46 Å apart. Of the host's other atoms, these have drawn together: Si–Si from 3.00 to 2.51 Å and N–Si from 3.11 to 1.91 Å.", "energy_eV": {"HSE06": 525.435}, "of_which_Kumagai_Oba_correction_eV": 1.678, "nearest_atoms": ["C -0.48 0.24 0.97", "C 0.49 0.41 -0.12", "N 1.44 1.19 0.34", "N -0.25 -0.58 2.00", "N -1.42 1.20 0.80", "Si 0.07 0.46 -2.22", "Si 0.20 -3.28 -0.85"], "next_state_found": {"method": "HSE06", "higher_by_eV": {"HSE06": 0.25}, "net_spin_μB": 0, "structure": "One C lies between the sites, with 1 N at 1.34 Å, 1 C at 1.50 Å and 1 Si at 2.05 Å. One C lies 0.43 Å from a 4-fold site of Si, with 2 N at 1.35 Å and 1 C at 1.50 Å. A 3-fold site of N is empty, 1.37 Å from the C and 1.95 Å from the C. Those two atoms are 1.50 Å apart."}}, {"method": "HSE06", "charge": 2, "stable_for_fermi_levels_eV": [0.02, 0.23], "net_spin_μB": 1, "structure": "One C lies between the sites, with 1 N at 1.44 Å, 1 C at 1.47 Å and 1 Si at 1.95 Å. One C lies 0.42 Å from a 4-fold site of Si, with 2 N at 1.36 Å and 1 C at 1.47 Å. A 3-fold site of N is empty, 1.31 Å from the C and 1.93 Å from the C. Those two atoms are 1.47 Å apart. Its largest moments, in μB, are 0.75 on C.", "energy_eV": {"HSE06": 525.457}, "of_which_Kumagai_Oba_correction_eV": 0.716, "nearest_atoms": ["C 0.66 -0.14 0.00", "C -0.63 -0.84 0.00", "N -1.10 -1.21 1.23", "N -1.10 -1.21 -1.23", "N 1.55 -1.26 0.00", "Si 1.67 1.52 -0.01", "Si -2.02 2.46 0.00"], "next_state_found": {"method": "HSE06", "higher_by_eV": {"HSE06": 0.12}, "net_spin_μB": 1, "structure": "One C lies 0.58 Å from a 4-fold site of Si, with 2 N at 1.34 to 1.38 Å and 1 C at 1.47 Å. One C lies 0.98 Å from a 4-fold site of Si, with 1 N at 1.45 Å, 1 C at 1.47 Å and 1 Si at 1.97 Å. A 3-fold site of N is empty, 1.97 Å from the C and 1.21 Å from the C. Those two atoms are 1.47 Å apart. Of the host's other atoms, these have drawn together: Si–Si from 3.00 to 2.51 Å and N–Si from 3.11 to 1.93 Å. Its largest moments, in μB, are 0.75 on C."}}, {"method": "HSE06", "charge": 1, "stable_for_fermi_levels_eV": [0.23, 0.87], "net_spin_μB": 0, "structure": "One C lies 0.56 Å from a 3-fold site of N, with 1 C at 1.68 Å, 1 N at 1.73 Å and 2 Si at 1.94 Å. One C lies on a 4-fold site of Si, with 3 N at 1.48 to 1.54 Å and 1 C at 1.68 Å. Those two atoms are 1.68 Å apart.", "energy_eV": {"HSE06": 525.687}, "of_which_Kumagai_Oba_correction_eV": 0.152, "nearest_atoms": ["C 0.08 0.81 0.20", "C -0.08 -0.81 -0.20", "N -0.80 -1.36 0.97", "N 1.34 -1.39 -0.30", "N -0.80 -1.13 -1.52", "N 0.10 0.94 1.93", "Si 1.75 1.65 -0.29", "Si -1.36 2.02 -0.29"], "next_state_found": {"method": "HSE06", "higher_by_eV": {"HSE06": 0.21}, "net_spin_μB": 0, "structure": "One C lies on a 3-fold site of N, with 1 C at 1.59 Å, 2 Si at 1.93 to 1.94 Å and 3 N at 2.50 to 2.51 Å. One C lies on a 4-fold site of Si, with 3 N at 1.51 to 1.52 Å and 1 C at 1.59 Å. Those two atoms are 1.59 Å apart."}}, {"method": "HSE06", "charge": 0, "stable_for_fermi_levels_eV": [0.87, 2.24], "net_spin_μB": 1, "structure": "One C lies on a 3-fold site of N, with 1 C at 1.55 Å and 2 Si at 1.86 Å. One C lies on a 4-fold site of Si, with 3 N at 1.53 to 1.54 Å and 1 C at 1.55 Å. Those two atoms are 1.55 Å apart. Its largest moments, in μB, are 0.74 on C.", "energy_eV": {"HSE06": 526.561}, "of_which_Kumagai_Oba_correction_eV": 0, "nearest_atoms": ["C 0.07 0.77 0.00", "C -0.07 -0.77 0.00", "N -0.81 -1.20 1.28", "N -0.81 -1.20 -1.28", "N 1.33 -1.40 0.00", "Si 1.72 1.63 0.00", "Si -1.33 2.00 0.00"], "next_state_found": {"method": "HSE06", "higher_by_eV": {"HSE06": 0.06}, "net_spin_μB": 1, "structure": "One C lies on a 3-fold site of N, with 1 C at 1.54 Å and 2 Si at 1.86 to 1.87 Å. One C lies on a 4-fold site of Si, with 3 N at 1.51 to 1.55 Å and 1 C at 1.54 Å. Those two atoms are 1.54 Å apart. Its largest moments, in μB, are 0.77 on C."}}, {"method": "HSE06", "charge": -1, "stable_for_fermi_levels_eV": [2.24, 4.71], "net_spin_μB": 0, "structure": "One C lies 0.65 Å from a 4-fold site of Si, with 1 C at 1.37 Å and 2 N at 1.45 Å. One C lies on a 3-fold site of N, with 1 C at 1.37 Å and 2 Si at 1.82 Å. Those two atoms are 1.37 Å apart.", "energy_eV": {"HSE06": 528.801}, "of_which_Kumagai_Oba_correction_eV": 0.266, "nearest_atoms": ["C 0.68 -0.08 0.00", "C -0.68 0.08 0.00", "N 1.41 -0.11 -1.25", "N 1.41 -0.11 1.25", "Si -1.70 0.44 -1.47", "Si -1.70 0.44 1.47"], "next_state_found": {"method": "HSE06", "higher_by_eV": {"HSE06": 0.09}, "net_spin_μB": 0, "structure": "One C lies 0.65 Å from a 4-fold site of Si, with 1 C at 1.40 Å and 2 N at 1.42 to 1.45 Å. One C lies 0.33 Å from a 3-fold site of N, with 1 C at 1.40 Å and 2 Si at 1.81 to 1.84 Å. Those two atoms are 1.40 Å apart."}}, {"method": "HSE06", "charge": -2, "stable_for_fermi_levels_eV": null, "net_spin_μB": 1, "structure": "One C lies on a 3-fold site of N, with 1 C at 1.46 Å and 2 Si at 1.78 to 1.79 Å. One C lies 0.54 Å from a 4-fold site of Si, with 2 N at 1.45 to 1.48 Å and 1 C at 1.46 Å. Those two atoms are 1.46 Å apart. Its largest moments, in μB, are 0.58 on C.", "energy_eV": {"HSE06": 533.634}, "of_which_Kumagai_Oba_correction_eV": 0.955}, {"method": "HSE06", "charge": -3, "stable_for_fermi_levels_eV": [4.71, 5.78], "net_spin_μB": 0, "structure": "One C lies on a 3-fold site of N, with 1 C at 1.37 Å and 2 Si at 1.81 to 1.83 Å. One C lies between the sites, with 1 C at 1.37 Å, 1 N at 1.45 Å and 1 Si at 1.98 Å. A 4-fold site of Si is empty, 1.61 Å from the C and 1.03 Å from the C. Those two atoms are 1.37 Å apart. Of the host's other atoms, these have drawn together: Si–N from 3.11 to 1.94 Å.", "energy_eV": {"HSE06": 538.227}, "of_which_Kumagai_Oba_correction_eV": 1.946, "nearest_atoms": ["C 0.02 0.92 -0.17", "C -0.35 -0.26 0.41", "N -1.28 -1.20 -0.18", "Si 0.14 2.03 1.26", "Si 0.08 1.91 -1.71", "N 1.21 -1.23 -1.86", "Si 0.20 -0.69 2.26", "N 1.18 -1.87 1.49"], "next_state_found": {"method": "HSE06", "higher_by_eV": {"HSE06": 0.45}, "net_spin_μB": 0, "structure": "One C lies on a 3-fold site of N, with 1 C at 1.49 Å and 2 Si at 1.77 Å. One C lies 0.89 Å from a 4-fold site of Si, with 1 C at 1.49 Å, 2 N at 1.52 to 1.55 Å and 1 Si at 1.92 Å. Those two atoms are 1.49 Å apart."}}, {"method": "HSE06", "charge": -4, "stable_for_fermi_levels_eV": null, "net_spin_μB": 1, "structure": "One C lies on a 3-fold site of N, with 1 C at 1.43 Å and 2 Si at 1.75 to 1.77 Å. One C lies 0.96 Å from a 4-fold site of Si, with 1 C at 1.43 Å, 1 N at 1.47 Å and 1 Si at 1.87 Å. Those two atoms are 1.43 Å apart. Of the host's other atoms, these have drawn together: Si–N from 3.11 to 1.88 Å. Its largest moments, in μB, are 0.54 on C and 0.12 on C.", "energy_eV": {"HSE06": 544.286}, "of_which_Kumagai_Oba_correction_eV": 3.394}, {"method": "HSE06", "charge": -5, "stable_for_fermi_levels_eV": null, "net_spin_μB": 0, "structure": "One C lies on a 3-fold site of N, with 1 C at 1.52 Å and 2 Si at 1.75 to 1.78 Å. One C lies between the sites, with 1 C at 1.52 Å, 1 N at 1.55 Å and 2 Si at 1.84 to 1.86 Å. A 4-fold site of Si is empty, 1.58 Å from the C and 1.29 Å from the C. Those two atoms are 1.52 Å apart. Of the host's other atoms, these have drawn together: Si–N from 3.11 to 1.91 Å. Of the host's other atoms, these have drawn apart: Si–N from 1.74 to 2.70 Å.", "energy_eV": {"HSE06": 550.529}, "of_which_Kumagai_Oba_correction_eV": 5.217}], "search": {"charges_tried": [-5, -4, -3, -2, -1, 0, 1, 2, 3, 4, 5], "r2SCAN_relaxations_in_the_small_cell": 601, "r2SCAN_relaxations_in_the_main_cell": 75, "HSE06_relaxations": 35}, "host_crystal": {"lattice": "relaxed in r²SCAN", "primitive_cell_Å": ["0.0000 0.0000 -2.9056", "3.8027 -6.5865 0.0000", "-7.6055 0.0000 0.0000"], "atoms_Å": ["Si -4.0126 -3.9121 -2.1792", "Si 0.2099 -2.6744 -0.7264", "Si 1.3817 -5.4311 -0.7264", "Si -5.1844 -1.1554 -2.1792", "Si -2.2112 -1.5190 -2.1792", "Si -1.5916 -5.0676 -0.7264", "N -3.8027 -2.1955 -2.1792", "N 0.0000 -4.3910 -0.7264", "N -2.4278 -4.6168 -2.1792", "N -1.3750 -1.9697 -0.7264", "N -4.8211 -4.4109 -0.7264", "N 1.0184 -2.1756 -2.1792", "N 1.4094 -6.3806 -2.1792", "N -5.2121 -0.2059 -0.7264"], "static_permittivity_in_r2SCAN_xx_yy_zz": [7.7, 7.7, 7.7], "supercells": {"small": {"atoms": 84, "nearest_image_Å": 9.6}, "main": {"atoms": 168, "nearest_image_Å": 13.2, "matrix": [[0, 2, 1], [0, 1, -1], [-4, -1, 0]], "k_point": [0.105, -0.188, -0.292]}, "large": {"atoms": 336, "nearest_image_Å": 16.3}}}, "notes_on_the_results": {"notes_with_values_in_HSE06_unless_they_name_another_method": ["C_Si(-4) is metastable: in r²SCAN the same atoms are 0.20 eV lower as another defect, which isn't counted and wasn't itself searched. There: One N lies between the sites, with 1 C at 1.28 Å, 2 Si at 1.79 to 2.11 Å and 1 N at 2.21 Å. One C lies 0.39 Å from a 3-fold site of N, with 1 N at 1.28 Å and 2 Si at 1.79 to 1.83 Å. A 4-fold site of Si is empty, 2.39 Å from the N and 1.98 Å from the C. Those two atoms are 1.28 Å apart.", "C_Si(-4) has more electrons than such parts usually hold, near the conduction band, so some may be the host's own.", "C_Si(-4) has a charge correction of 3.4 eV, so its energy is less sure.", "C_Si(+2) has a state in which atoms of the host have joined or left their sites, which isn't counted, whether the host or a guest holds the further holes. It would lie under the less positive charges for a Fermi level below 0.19 eV."]}, "run_times": ["search of many r²SCAN relaxations, four at a time, in the small cell, 14 runs (84 atoms): 512 to 1,243 s each on 16 vCPUs (AMD EPYC).", "r²SCAN relaxation, in the main cell, 80 runs: 42 to 254 s each on 8 vCPUs (AMD EPYC, Intel Xeon).", "HSE06 band edges, in the primitive cell (14 atoms): 13 s on 32 vCPUs (AMD EPYC).", "r²SCAN band edges, in the primitive cell, 2 runs (14 atoms): 4 to 16 s each on 32 vCPUs (AMD EPYC).", "HSE06 relaxation, in the main cell, 36 runs: 5 to 18 s each on one H100.", "r²SCAN relaxation, in the large cell: 35 s on 32 vCPUs (AMD EPYC).", "r²SCAN relaxation, in the large cell, 6 runs: 5 to 8 s each on one H100.", "PBE0 relaxation, in the main cell, 7 runs: 5 to 8 s each on one H100.", "PBE0 band edges, in the primitive cell (14 atoms): 11 s on 32 vCPUs (AMD EPYC)."]}